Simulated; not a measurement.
{"formula": "Cs6Cd2O5", "space_group": "Cm", "property": "band gap", "method": {"name": "HSE06, without phonons or spin–orbit coupling, but for the values that name the coupling", "program": "dft", "known_error": "In our tests on 31 oxides and halides of Zn, Cd, Ga, In, Ge, Sn or Sb, HSE06's gap was nearly always narrower than the measured one, by 0.55 eV on average."}, "notes": ["HSE06's band edges were sought on its k-mesh, at points where the ground state's bands lie at or near their edges, and where its own levels pointed to a narrower gap. So a place that symmetry doesn't fix is usually taken from those bands, and is only rough.", "Coordinates of k are in the reciprocal axes of the conventional cell."], "values": {"band_gap_eV": 2.65, "gap_type": "indirect", "valence_top_at": "near k = (0.49, 0, 0.12)", "conduction_bottom_at": "Γ", "least_direct_gap_eV": 2.84, "least_direct_gap_at": "Γ", "band_gap_with_spin_orbit_eV": 2.65}, "structure": {"cell": {"a": 7.449, "b": 12.664, "c": 7.402, "beta": 89.95}, "sites": [["Cs", "2a", 0, 0, 0], ["Cs", "2a", 0.3113, 0, 0.6277], ["Cs", "4b", 0.1463, 0.2871, 0.8108], ["Cs", "4b", 0.1632, 0.265, 0.3155], ["Cd", "2a", 0.4384, 0, 0.1326], ["Cd", "2a", 0.8608, 0, 0.5047], ["O", "2a", 0.6128, 0, 0.3585], ["O", "4b", 0.3232, 0.1372, 0.0235], ["O", "4b", 0.4719, 0.3565, 0.5846]], "relaxed_in": "r²SCAN+rVV10", "starting_structure": "a calculated one from the Open Quantum Materials Database"}, "ground_state": {"method": "r²SCAN+rVV10", "program": "dft", "energy_above_hull_meV_per_atom": 28, "band_gap_eV": 1.8, "magnetic_order": "none"}, "notes_on_the_results": {"notes": ["Spin–orbit coupling doesn't change the gap in r²SCAN on this structure, and so is taken not to change HSE06's."]}, "run_times": {"this_property": ["HSE06 single point with band energies (13 atoms, 3×3×3 k-mesh, bands at 6 k-points): 39 s on 16 vCPUs (Intel Xeon).", "r²SCAN single point, 2 runs (13 atoms): 35 s (3×3×3 k-mesh) and 1.8 min (5×5×5 k-mesh) on 4 vCPUs (Intel Xeon).", "r²SCAN single point with band energies (13 atoms, 3×3×3 k-mesh, bands at 68 k-points): 21 s on 16 vCPUs (Intel Xeon).", "r²SCAN single point with band energies (13 atoms, 3×3×3 k-mesh, bands at 15 k-points): 50 s on 4 vCPUs (Intel Xeon).", "r²SCAN+SOC single point with band energies (13 atoms, 3×3×3 k-mesh, with a search for the band edges over many further k-points): 52 s on 16 vCPUs (Intel Xeon).", "Together these used 43 vCPU-minutes.", "Of these, the runs added for a study of the band edges with spin–orbit coupling (methods run: r²SCAN, r²SCAN+SOC) used 32 vCPU-minutes.", "A calculation may also rest on runs that weren't added for it."]}}